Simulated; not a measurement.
{"material": "amorphous Sb₅Se₇₂Te₂₃", "nominal_atomic_percent": {"Sb": 5.0, "Se": 72.0, "Te": 23.0}, "how_its_cells_were_made": "A learned potential (a NEP) cooled 6 melts of about 100 atoms (starting temperature 1200 K) at 0.7 K/ps, under 0.3 GPa, and another, PET-MAD, annealed them. VASP, in r²SCAN+rVV10 without spin, then relaxed each glass's atoms and volume at 0 K. The melts were cooled under a load, which was chosen to bring six trial glasses near their measured densities. So fast a quench leaves more disorder than a real glass has, and the composition may really crystallise or unmix.", "cell": "Number 4 of 6. One cell's values scatter about the glass's.", "atoms_in_the_cell": {"Sb": 6, "Se": 73, "Te": 23}, "structure": {"method": "A learned potential's quench, last relaxed in r²SCAN+rVV10 by our DFT code.", "cubic_cell_side_angstrom": 14.72, "positions_angstrom": {"Sb": [[9.78, 4.08, 4.04], [2.95, 10.42, 0.37], [3.21, 11.54, 6.77], [11.44, 8.04, 9.12], [2.67, 7.03, 13.43], [4.87, 0.16, 2.85]], "Se": [[12.63, 3.82, 11.96], [12.69, 7.73, 6.92], [4.29, 1.93, 0.79], [12.09, 9.26, 2.11], [4.95, 0.25, 14.04], [10.42, 6.55, 4.55], [7.83, 4.08, 5.77], [12.1, 13.36, 5.31], [4.37, 2.01, 4.67], [10.92, 9.15, 12.59], [8.9, 9.76, 4.48], [3.48, 8.8, 7.32], [13.42, 1.98, 0.81], [6.02, 9.62, 0.13], [2.85, 9.49, 12.56], [3.38, 10.6, 3.48], [2.81, 7.93, 1.19], [2.39, 14.35, 6.7], [0.97, 2.08, 0.41], [5.29, 5.37, 3.37], [9.33, 8.72, 7.72], [12.68, 7.78, 13.23], [14.65, 13.19, 12.36], [11.45, 13.42, 1.61], [12.81, 11.85, 12.86], [1.14, 1.14, 3.73], [5.33, 10.96, 9.84], [5.51, 12.88, 11.25], [1.65, 5.21, 9.71], [10.19, 4.04, 0.34], [12.01, 11.12, 6.2], [5.68, 13.21, 4.96], [5.42, 6.01, 5.6], [0.06, 12.3, 9.1], [10.44, 5.52, 9.33], [0.51, 8.35, 4.1], [8.94, 7.8, 12.73], [3.55, 3.74, 3.34], [10.38, 1.87, 1.25], [7.82, 1.72, 6.16], [11.52, 11.71, 8.39], [8.62, 11.84, 3.45], [0.73, 11.53, 5.66], [3.92, 7.91, 5.2], [6.09, 11.88, 7.83], [2.35, 11.66, 9.34], [14.62, 5.27, 2.3], [0.84, 13.98, 14.56], [1.27, 4.6, 0.57], [2.72, 1.52, 10.78], [8.04, 8.61, 1.13], [7.3, 1.05, 2.38], [7.73, 7.71, 9.14], [7.28, 12.47, 12.76], [0.31, 10.83, 0.81], [13.57, 1.75, 12.08], [8.97, 11.93, 8.17], [7.62, 8.95, 11.16], [7.3, 8.43, 3.36], [13.07, 12.8, 3.26], [8.16, 1.36, 13.0], [7.86, 3.22, 9.63], [4.31, 0.22, 7.99], [3.42, 6.71, 10.29], [6.1, 1.79, 10.22], [8.67, 0.66, 4.25], [1.49, 6.21, 3.96], [13.22, 3.81, 4.63], [8.41, 4.81, 1.68], [1.46, 2.72, 7.02], [5.64, 11.51, 3.39], [10.42, 1.26, 9.34], [6.25, 11.96, 0.11]], "Te": [[5.6, 5.41, 9.93], [8.94, 3.63, 12.13], [13.47, 1.47, 3.48], [2.98, 13.39, 13.17], [0.49, 8.41, 7.41], [5.28, 6.12, 14.1], [0.37, 0.05, 8.27], [10.32, 0.31, 13.81], [14.09, 6.76, 11.26], [2.71, 3.42, 12.38], [0.72, 9.0, 10.2], [10.72, 7.14, 2.05], [12.37, 3.93, 9.03], [12.48, 0.06, 10.32], [14.55, 8.44, 1.5], [9.84, 11.47, 1.23], [5.52, 3.91, 12.38], [1.26, 5.47, 7.13], [1.88, 12.72, 3.69], [10.63, 12.79, 11.55], [11.61, 2.89, 6.4], [8.6, 14.05, 9.58], [3.54, 2.66, 8.49]]}}, "density": {"method": "The volume that VASP's r²SCAN+rVV10 gave after the learned potential's quench.", "known_error": "It was about 4% under the measured density in 32 chalcogenide glasses and films.", "g_per_cm3": 4.91}, "thermal_conductivity": {"method": "Calculated by the harmonic theory of Allen and Feldman, in r²SCAN+rVV10 without spin, by our plane-wave PAW DFT code. That relaxed the cell's atoms again at its volume, to 0.003 eV/Å, and found its force constants by perturbation theory, at 300 eV and Γ. They were interpolated to 4×4×4 wavevectors. The long-ranged forces of the Born charges are left out in this cell, where the filled and empty levels at that k-point, which may be a defect's, lie within 0.5 eV, and the levels there are smeared by 0.05 eV. A mode's diffusivity sums its couplings to the others by the heat flux, and we gave that sum's delta function a Gaussian's standard deviation of 0.3 meV, which is four spacings of the lower half of the modes. The modes have Bose–Einstein statistics, and the structure is frozen at every temperature. Anharmonicity, the long free paths of sound waves, any electrons' heat and a film's interfaces are left out.", "known_error": "It usually reads low, and it failed its check on changes. For about 35 chalcogenide glasses and films at room temperature, it gave a median of about 0.75 of the measured value, and 0.6 to 1.15 for eight in ten. Most bulk selenides read about 0.7, as did Ge₂Sb₂Te₅, the best-measured film, while one laboratory's films and two Te-rich glasses mostly read high. It followed the changes among bulk Ge–Ga–Se glasses, but among like tellurides it did worse than assuming none. Other temperatures are unchecked, and many such glasses soften or crystallise below 600 K.", "cautions": ["Some of these results are doubtful; see the notes after them."], "at_300_k_w_per_m_k": 0.15, "along_x_y_and_z_at_300_k_w_per_m_k": [0.161, 0.144, 0.145], "by_temperature_w_per_m_k": {"100 K": 0.141, "150 K": 0.146, "200 K": 0.148, "250 K": 0.149, "300 K": 0.15, "400 K": 0.151, "500 K": 0.151, "600 K": 0.151}, "notes_on_the_results": {"cautions": ["In this cell, some interpolated modes away from Γ are imaginary, and are left out."]}}, "run_times": ["r²SCAN+rVV10 relaxation, perturbation theory and Allen–Feldman sums in our DFT code (102 atoms): 3,162 s on 16 vCPUs (AMD EPYC)."]}